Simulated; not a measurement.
{"property": "XPS core-level shifts at a defect", "host": "α-quartz SiO₂", "formula": "SiO2", "space_group": "P3_221", "defect": "C on a site of Si next to Ge on a site of Si", "symbol": "C_Si–Ge_Si(0)", "charge": 0, "series": ["Core-level shifts of Ge in α-quartz SiO₂", "Core-level shifts of C in α-quartz SiO₂", "Core-level shifts of the host's atoms around a guest on a site of Si next to Ge on a site of Si in α-quartz SiO₂"], "method": "Every value is calculated by DFT, and not measured, in the plane-wave PAW program VASP 6.6.1. The cell has 144 sites, on a lattice from r²SCAN in our DFT code, with one mean-value k-point, a cutoff of 410 eV, a finer grid for the density than usual and the PAW files C, Ge_d_GW, O and Si_GW. The start is the lowest state of this charge in an earlier search of many sites, shapes and spins, in r²SCAN and HSE06. Its relaxation is in the meta-GGA r²SCAN, as a closed shell. That state's bonds, charges and core levels are used to choose at most three atoms, within 5.5 Å of the defect. On that structure, r²SCAN, the screened hybrid HSE06 and the GGA PBEsol give each one's binding energy as the difference of two total energies (ΔSCF), without and with a whole core hole. Its electron leaves the cell, the valence electrons relax, and the atoms and the other core electrons are held. The hole has no spin, and there is no spin–orbit coupling. Such an energy holds a constant of the PAW file, so only its shift is given, from a reference in the same supercell. Our own code aligns each cell with the perfect one by its far atoms' core levels, and takes out the potential of a charged defect's images, as Kumagai and Oba's point charges (Phys. Rev. B 89, 195205) in the crystal's calculated static permittivity. Bader charges are from critic2, with the smooth valence density summed in the whole density's basins, so they can differ from all-electron ones. The warm-ups start from neutral atoms' density, which in a charged cell draws a harmless warning from VASP's mixer (BRMIX).", "definitions": "A positive shift is to a higher binding energy. It's that between two peaks of one sample, with one Fermi level, in the limit of few defects. A defect that moves the Fermi level also moves all the peaks together, which isn't counted. A charged defect's own potential is counted, with no screening by free carriers or by a nearby defect of the other sign. The initial-state part is from the Kohn–Sham core level in the ground state, and the screening part is the rest, which is negative where the electrons screen the hole better than at the reference. The final state is the one that an SCF with a closed shell reached, and there are no satellites, widths or intensities. Few atoms lie beside a dilute defect, so a shift doesn't show that its peak could be seen. A small v is a vacancy.", "lab_check": "This method missed its lab check, whose mark was a mean miss of 25%. On 36 shifts of a host's atom with one or two known bonds changed, r²SCAN's mean miss was 0.63 eV, or 56% of the measured shifts' mean size (59% in HSE06 and 52% in PBEsol). Of the 34 that were measured at 0.3 eV or more, it gave 33 the right sign and 1 almost no shift, but it gave the smaller shift of Si–H in silicon the wrong sign. All are lines of O, C, Si, Ge or As, so no metal's line was checked, and none was measured at a lone defect in a bulk crystal. They are of the same bond at a surface, at an interface or in a film, where its strain, screening and charge differ. Our shift was too large in 13 of the 14 where our defect was charged (mostly O–H), and too small in 15 of the 22 where it was neutral. On 6 shifts between two forms of a guest, mostly in heavily doped or implanted samples, r²SCAN's mean miss was 2.55 eV (89%), with every sign right. Most of that miss is from two shifts in SiO₂ between forms of opposite charge, which it made about 2.5 times too large.", "known_error": "In our tests in r²SCAN, a cell about twice as large moved 35 shifts at 16 charged defects by a mean 0.02 eV (1.5% of their mean size) and at most 0.08, and 12 shifts at 6 neutral ones by a mean 0.04 eV (6%) and at most 0.15, at a deep defect in silicon. A cutoff of 600 eV with harder PAW files for the light elements moved 20 shifts by a mean 0.01 eV (0.7%). Like atoms' core levels in the perfect cells differ by up to 0.04 eV, and mostly by under 0.01, so a shift of under 0.1 eV means little. Searching 61 defects again, with three times the random moves, found a lower state at 7 of their 183 stable charges (4%).", "lines": [{"line": "Ge 2p", "atom": "Ge1", "which": "the defect's own Ge", "neighbours_in_r²SCAN": "4 O at 1.74 to 1.77 Å", "Bader_charge_in_r²SCAN_e": 2.57, "against": "the line of Ge_Si(0) in the same crystal", "shift_eV": {"r²SCAN": 0.15, "HSE06": 0.17, "PBEsol": 0.13}, "agreement_between_methods": "The three methods agree on the sign. They span 0.04 eV, or 27% of their mean size.", "parts_in_r²SCAN_eV": {"initial_state": 0.21, "screening": -0.06}, "alignment_and_images_included_in_r²SCAN_eV": -0.05, "reference_sites_in_r²SCAN": [{"neighbours": "4 O at 1.73 to 1.74 Å", "Bader_charge_e": 2.58}]}, {"line": "C 1s", "atom": "C2", "which": "the defect's own C", "neighbours_in_r²SCAN": "4 O at 1.39 to 1.41 Å", "Bader_charge_in_r²SCAN_e": 2.31, "against": "the line of C_Si(0) in the same crystal", "shift_eV": {"r²SCAN": -0.18, "HSE06": -0.18, "PBEsol": -0.17}, "agreement_between_methods": "The three methods agree on the sign. They span 0.01 eV, or 6% of their mean size.", "parts_in_r²SCAN_eV": {"initial_state": -0.11, "screening": -0.07}, "alignment_and_images_included_in_r²SCAN_eV": -0.01, "reference_sites_in_r²SCAN": [{"neighbours": "4 O at 1.39 to 1.40 Å", "Bader_charge_e": 2.34}]}, {"line": "O 1s", "atom": "O6", "which": "the O whose bonds the defect changes most, or one of several such, which is on or near a site of its own, 1.4 Å from the nearest part of the defect", "neighbours_in_r²SCAN": "1 C at 1.41 Å and 1 Ge at 1.77 Å", "Bader_charge_in_r²SCAN_e": -1.2, "against": "the line of O in the perfect crystal", "shift_eV": {"r²SCAN": 0.23, "HSE06": 0.28, "PBEsol": 0.25}, "agreement_between_methods": "The three methods agree on the sign. They span 0.05 eV, or 20% of their mean size.", "parts_in_r²SCAN_eV": {"initial_state": 0.76, "screening": -0.53}, "alignment_and_images_included_in_r²SCAN_eV": -0.06, "reference_sites_in_r²SCAN": [{"neighbours": "2 Si at 1.61 to 1.62 Å", "Bader_charge_e": -1.63}]}], "structure_in_r²SCAN": {"shape": "One Ge lies on a 4-fold site of Si, with 4 O at 1.74 to 1.77 Å. One C lies on a 4-fold site of Si, with 4 O at 1.39 to 1.41 Å. Those two atoms are 2.90 Å apart.", "largest_force_eV_per_Å": 0.02, "triplet_above_the_closed_shell_at_this_structure_and_k_point_eV": 6.35, "nearest_and_most_shifted_atoms": {"columns": "atom, x, y and z (Å from the defect's middle), Bader charge (e), and initial-state shift (eV; C 1s, Ge 2p, O 1s and Si 2p) from its own site in the perfect crystal, or for one of the defect's own atoms from its reference", "rows": ["Ge1 0.676 -0.960 0.854 +2.57 +0.21", "C2 -0.676 0.960 -0.854 +2.31 -0.11", "O3 -1.447 -0.118 -1.270 -1.41 +0.59", "O4 -1.523 1.978 -0.426 -1.40 +0.55", "O5 0.118 1.390 -1.919 -1.40 +0.57", "O6 0.145 0.607 0.231 -1.20 +0.76", "O7 0.735 -2.168 -0.393 -1.46 +0.28", "O8 -0.316 -1.584 2.142 -1.46 +0.21", "O9 2.241 -0.696 1.571 -1.46 +0.23", "Si10 0.648 2.813 -2.543 +3.26 +0.27", "Si11 -1.668 3.009 0.851 +3.26 +0.29", "Si12 -1.646 -1.164 -2.526 +3.26 +0.31", "Si13 -1.779 -1.335 2.781 +3.26 -0.05", "Si14 1.703 -3.367 -0.893 +3.25 +0.06", "Si15 3.152 -1.263 2.795 +3.25 +0.07", "O16 0.772 3.941 -1.395 -1.63 +0.10"]}, "references": {"C_Si(0)": "One C lies on a 4-fold site of Si, with 4 O at 1.39 to 1.40 Å.", "Ge_Si(0)": "One Ge lies on a 4-fold site of Si, with 4 O at 1.73 to 1.74 Å."}, "primitive_cell_Å": ["4.9192 0.0000 0.0000", "-2.4596 4.2602 0.0000", "0.0000 0.0000 5.4160"], "supercell_matrix": [[-2, 1, 0], [-2, -3, 0], [2, 1, 2]], "nearest_image_Å": 13}, "run_times": ["r²SCAN relaxation in VASP, with core levels and a triplet's single point, 3 runs (144 atoms): 1,009 to 1,355 s each on 16 vCPUs (AMD EPYC, Intel Xeon).", "r²SCAN relaxation of the perfect cell in VASP, with core levels (144 atoms): 308 s on 16 vCPUs (AMD EPYC).", "r²SCAN single point in VASP, and its Bader charges in critic2, 4 runs (144 atoms): 343 to 500 s each on 16 vCPUs (AMD EPYC).", "r²SCAN single points without a core hole and with each, in VASP, from a semilocal warm-up, 4 runs (144 atoms): 367 to 946 s each on 16 vCPUs (AMD EPYC).", "HSE06 single point without a core hole, in VASP, from a semilocal warm-up, 4 runs (144 atoms): 564 to 994 s each on 16 vCPUs (AMD EPYC, Intel Xeon).", "HSE06 single point with a core hole, in VASP, from a semilocal warm-up, 6 runs (144 atoms): 522 to 1,163 s each on 16 vCPUs (AMD EPYC, Intel Xeon).", "PBEsol single points without a core hole and with each, in VASP, from a semilocal warm-up, 4 runs (144 atoms): 124 to 474 s each on 16 vCPUs (AMD EPYC).", "PBEsol single point without a core hole, in VASP, from a semilocal warm-up (144 atoms): 79 s on 16 vCPUs (Intel Xeon)."]}